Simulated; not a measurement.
{"step": "CH3C(C)O* → CH3CC* + O*", "face": "MnP-type RhSi(011)", "about": "Part of a network of reactions for the thermal atomic layer deposition of RhSi on itself. The slab was cut from the crystal at rev-vdW-DF2's lattice (a = 5.570, b = 3.107, c = 6.393 Å), and is 7.0 Å thick, with its lowest 50% of atoms held and Si outermost. In rev-vdW-DF2 it had the lowest surface energy of 38 endings of 9 low-index faces that aren't polar, each in its smallest cell, at chemical potentials midway between those of the film's equilibria with its two neighbouring solids. In rev-vdW-DF2's tests of this slab with Cl, CO and an adatom, a finer k-mesh than the energies' moved an energy of adsorption by up to 0.02 eV (1.2%), and more held layers by 0.05 eV (3.8%), where the percentages are of those energies' mean size. The film is taken to be this form of the crystal, though it may grow in another, or be amorphous.", "method": "Plane-wave PAW DFT in our DFT code. rev-vdW-DF2 made the structures and vibrations, from starts that learned potentials proposed, and r²SCAN+rVV10, optB88-vdW and RPBE are single points on those structures. optB88-vdW is close kin to rev-vdW-DF2, so their agreement shows little, and RPBE has no dispersion, so it binds large fragments too weakly. A star marks what is adsorbed. Each fragment is alone in its cell on a clean face, where a film that grows is crowded and rough. Energies are electronic, with no zero-point energy unless they say so. The slab is Rh48Si48, with its lowest 48 atoms held, in a cell of 1.58 nm² by 25 Å, with a dipole correction. Its k-mesh is 2×2 shifted for structures and 2×2 shifted for energies, which are extrapolated from a Gaussian smearing of 0.2 eV. Each energy had a search for lower electronic states. rev-vdW-DF2's also tested for a magnet, and the other methods have spin only where it found one. Wavenumbers are with the slab held still, so by the reduced mass the stretch of a bond to one of its atoms is too low, by up to about half where that atom is much the lighter. Reactants and products are each at their lowest found, and apart, from runs that aren't among those timed here. Atoms count as bonded within 1.22 times the sum of their covalent radii plus 0.1 Å, and hollows of different stacking aren't told apart.", "search": "The learned potential PET-MAD began 18 scans and 40 guesses with the bonds half made, and refined the lowest, which it also tried at 24 other places. Another learned potential climbed from 32 copies of the lowest tops. DFT tried 3 of the lowest paths, and a lower one may exist. Moves between sites and conformers are taken to be faster than the step. One calculator jumped between all these structures, which is the likely cause of any warning on its trajectory's energy.", "known_errors": ["Against 15 barriers of small molecules on Ru, Rh, Ir and NiAl, derived from measurements (three are those of functionals that match molecular beams, one of them RPBE), the mean absolute error was 0.41 eV (46% of the mean size) in rev-vdW-DF2, 0.50 (55%) in r²SCAN+rVV10, 0.35 (39%) in optB88-vdW and 0.16 (18%) in RPBE. On average rev-vdW-DF2 put the 7 from the gas 0.56 eV (77%) too low, the 5 splittings on the surface 0.29 eV (31%) too low and the 3 recombinations 0.28 eV (22%) too high. In rev-vdW-DF2, 29 differences between them of over 0.2 eV (0.87 on average) were 58% off, and 86% had the right sign. So rev-vdW-DF2 missed our pass mark (0.2 eV and 25%, with differences under 50% off and 85% right in sign). RPBE met it. Trends between faces are barely tested. No measured case had a halogen, a precursor or a large ligand, or was on Mo or a silicide.", "A random 162 steps were searched again on PET-MAD alone, about three times as hard and from another seed. In rev-vdW-DF2 its top was over 0.1 eV lower (about 14% of a typical barrier) in 24, and that much higher in 11. Only 10 of the lower ones were converged saddles that lead to the products, and those were at most 0.5 eV lower.", "As a test of the program alone, VASP made r²SCAN+rVV10 single points on the same structures for 1099 steps of smaller fragments without spin. Its barriers differed from our DFT code's by a mean 0.004 eV (0.6% of their mean size), and by at most 0.03."], "outcome": "The top is a saddle that was converged on DFT's forces, with a negative curvature along its mode. DFT relaxations from its two sides gave the structures before and after it. Those could stop at 0.05 eV/Å, so either may be a shelf and no true minimum.", "top_above_the_reactants_eV": {"rev-vdW-DF2": 1.56, "r²SCAN+rVV10": 1.67, "optB88-vdW": 1.42, "RPBE": 1.46, "range": "0.25 eV, 16% of their mean size (0.25 eV without RPBE)"}, "reaction_energy_eV": {"rev-vdW-DF2": 0.67, "r²SCAN+rVV10": 0.71, "optB88-vdW": 0.61, "RPBE": 0.74, "range": "0.13 eV, 19% of their mean size (0.10 eV without RPBE)", "signs": "agree"}, "rates": {"about": "By transition-state theory, at kT/h over the highest in free energy of the top and the two sides, with no tunnelling, diffusion or count of equivalent paths. Where two fragments meet, a constant is per site, and is to be multiplied by both coverages. The adsorbate's atoms vibrate harmonically on a rigid slab, with imaginary modes and those under 50 cm⁻¹ raised to that, which understates the entropy of what is loosely bound.", "°C": [200, 300, 400], "forward": {"rev-vdW-DF2_zero_point_change_to_the_top_eV": -0.08, "rev-vdW-DF2_prefactor_over_the_top_at_300_°C_per_s": "4.1e+13", "log10_rate_constant_per_s": {"rev-vdW-DF2": [-2.3, 0.6, 2.6], "r²SCAN+rVV10": [-3.4, -0.4, 1.8], "optB88-vdW": [-0.8, 1.8, 3.6], "RPBE": [-1.2, 1.5, 3.3], "range": [2.6, 2.2, 1.8], "range_without_RPBE": [2.6, 2.2, 1.8]}}, "backward": {"rev-vdW-DF2_zero_point_change_to_the_top_eV": -0.03, "rev-vdW-DF2_prefactor_over_the_top_at_300_°C_per_s": "4.4e+13", "log10_rate_constant_per_s": {"rev-vdW-DF2": [4.4, 6.1, 7.3], "r²SCAN+rVV10": [3.7, 5.5, 6.8], "optB88-vdW": [5.3, 6.8, 7.9], "RPBE": [6.2, 7.6, 8.6], "range": [2.5, 2.1, 1.8], "range_without_RPBE": [1.6, 1.3, 1.1]}}}, "in_rev-vdW-DF2": {"apart": {"CH3C(C)O*": "C to 2 Rh and 1 Si; O to 1 Si", "CH3CC*": "C to 2 Rh and 1 Si; C to 1 Rh and 1 Si", "O*": "O to 1 Rh and 1 Si"}, "along_the_path": {"before": {"eV_against_the_top_on_the_structures_mesh": -1.56, "parting_C2–O7_Å": 1.35, "bonded": "C to 2 Rh and 1 Si; O to 1 Si"}, "top": {"eV_against_the_top_on_the_structures_mesh": 0.0, "parting_C2–O7_Å": 2.23, "bonded": "C to 1 Rh and 1 Si; O to 1 Si"}, "after": {"eV_against_the_top_on_the_structures_mesh": -0.4, "parting_C2–O7_Å": 3.54, "bonded": "C to 1 Rh and 1 Si; C to 1 Si; O to 1 Si"}}, "at_the_top": {"bonds_to_the_slab_Å": {"C1–Si(s)": [1.86], "C1–Rh(s)": [2.14], "O7–Si(s)": [1.58]}, "own_bonds_Å": {"C1–C2": 1.26, "C2–C3": 1.44, "C3–H4": 1.1, "C3–H5": 1.1, "C3–H6": 1.1}, "bader_charge_e": -1.85, "bader_charges_e": {"C1": -0.63, "C2": -0.18, "C3": 0.1, "H4": 0.04, "H5": 0.07, "H6": 0.07, "O7": -1.33}, "work_function_eV": {"clean": 4.84, "with_it": 4.68}, "d_band_centre_of_the_bonded_atoms_when_clean_eV": -2.06, "largest_move_of_a_slab_atom_Å": 0.33, "wavenumbers_cm-1": "271i 35 105 120 159 215 223 333 397 451 792 969 975 1006 1338 1385 1401 1879 2938 2998 3020", "structure_Å": "C1 0.00 0.00 1.24; C2 -0.06 0.61 2.34; C3 -0.14 0.84 3.76; H4 -0.33 -0.12 4.28; H5 -0.93 1.57 4.00; H6 0.81 1.25 4.13; O7 0.07 2.80 1.90; Rh(s) 0.63 0.52 -0.74; Si(s) -1.30 -0.74 0.13; Si(s) 0.09 2.78 0.32"}}, "run_times": ["a search for a fragment's poses with the learned potential PET-MAD (103 atoms): 585 s on 16 vCPUs (AMD EPYC).", "a search for a step's saddles with the learned potential PET-MAD (103 atoms): 1,476 s on 16 vCPUs (AMD EPYC).", "rev-vdW-DF2 search for a saddle and its ends in our DFT code, with the learned potential PET-MAD choosing the steps, 2 runs (103 atoms): 506 to 1,102 s each on 16 vCPUs (AMD EPYC, Intel Xeon).", "rev-vdW-DF2 relaxation of a slab in our DFT code (96 atoms): 34 s on 16 vCPUs (AMD EPYC).", "rev-vdW-DF2 single point on a slab in our DFT code, with a search for lower electronic states, 3 runs (96 to 103 atoms): 30 to 219 s each on 16 vCPUs (AMD EPYC).", "r²SCAN+rVV10 single point on a slab in our DFT code, with a search for lower electronic states, 2 runs (96 to 103 atoms): 138 to 282 s each on 16 vCPUs (AMD EPYC, Intel Xeon).", "optB88-vdW single point on a slab in our DFT code, with a search for lower electronic states, 2 runs (96 to 103 atoms): 26 to 52 s each on 16 vCPUs (AMD EPYC).", "RPBE single point on a slab in our DFT code, with a search for lower electronic states, 2 runs (96 to 103 atoms): 19 to 59 s each on 16 vCPUs (AMD EPYC, Intel Xeon).", "searches for saddles and their ends with a learned potential, and not DFT (103 atoms): 16 s on one shared H100.", "rev-vdW-DF2 force constants of an adsorbate by finite differences in our DFT code, 2 runs (103 atoms): 453 to 901 s each on 16 vCPUs (AMD EPYC)."]}